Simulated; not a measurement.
{"formula": "CaPd4P2", "space_group": "Cmmm", "property": "relaxed structure and formation energy", "method": {"name": "r²SCAN", "program": "dft", "known_error": "On compounds other than oxides and halides in our tests, it missed measured formation enthalpies by 0.06 eV per atom and volumes by 1.6% on average. Its competing phases and elements may have used any of our builds. Put on one zero, their energies agreed within 0.13 meV per atom in nine of ten, but about one magnetic run in fifty ended in another state."}, "notes": ["A learned potential took the relaxation's first steps, and DFT finished it. No distortion of lower symmetry was looked for, except any that an order of spins or orbitals brings, so the crystal may be unstable against one.", "The hull is built from a list of measured and predicted phases of these elements, in the same method. Most of those were relaxed by a learned potential and then loosely by DFT, which in a few left the potential's cell as it was.", "In our tests the cohesive energies of 22 transition metals missed by 0.4 eV per atom on average, and a compound carries its elements' errors in proportion.", "The states at the Fermi level are averaged over about 0.1 eV.", "A label such as Pd1 counts that element's sites, in the structure's order.", "The formation energy is relative to fcc Ca, fcc Pd (ferromagnetic in r²SCAN, unlike the real metal; the moments lower that metal by about 10 meV per Pd atom) and black P (measured enthalpies usually start from red P or else from white P, which lies higher)."], "values": {"formation_energy_eV_per_atom": -0.791, "energy_above_hull_meV_per_atom": 31, "cohesive_energy_eV_per_atom": 4.4, "band_gap_eV": 0.0, "states_at_fermi_level_per_eV_per_atom": 0.36, "unenhanced_sommerfeld_coefficient_mJ_per_K2_per_mol_of_atoms": 0.84, "density_g_per_cm3": 7.82, "volume_Å3_per_atom": 16.01, "magnetic_order": "none", "dimensions_of_bonding": 3, "is_polar": false, "nearest_neighbours_Å": {"P–P": 2.2, "Pd–P": 2.37, "Ca–Pd": 3.04}, "neighbours": {"Ca": "8 Pd (4 at 3.04 and 4 at 3.10 Å) and 8 P at 3.12 Å", "Pd1": "2 P at 2.37 Å (122° apart), 8 Pd (2 at 2.89 and 6 at 2.92 Å) and 2 Ca at 3.04 Å", "Pd2": "2 P at 2.38 Å (119° apart), 8 Pd (2 at 2.84, 2 at 2.89 and 4 at 2.92 Å) and 2 Ca at 3.10 Å [1 more P at 3.16 Å]", "P": "1 P at 2.20 Å, 4 Pd (2 at 2.37 and 2 at 2.38 Å) and 4 Ca at 3.12 Å"}, "lowest_mixture_of_other_formulas": [{"formula": "Ca2Pd4P3", "space_group": "I-4m2", "share_of_atoms": 0.562, "formation_energy_eV_per_atom": -0.978, "structure_is_by_analogy": true}, {"formula": "Ca2Pd21P6", "space_group": "Fm-3m", "share_of_atoms": 0.259, "formation_energy_eV_per_atom": -0.634, "structure_is_from": "Alexandria"}, {"formula": "Pd3P", "space_group": "Pnma", "share_of_atoms": 0.179, "formation_energy_eV_per_atom": -0.509, "structure_is_from": "the Materials Project"}], "energy_above_that_mixture_meV_per_atom": 14}, "structure": {"cell": {"a": 4.116, "b": 13.128, "c": 4.148}, "sites": [["Ca", "2a", 0, 0, 0], ["Pd", "4i", 0, 0.3291, 0], ["Pd", "4j", 0, 0.1756, 0.5], ["P", "4j", 0, 0.416, 0.5]], "relaxed_in": "r²SCAN", "before_relaxation": {"source": "a calculated one from the Open Quantum Materials Database", "space_group": "Cmmm", "cell": {"a": 4.161, "b": 13.178, "c": 4.18}, "sites": [["Ca", "2a", 0, 0, 0], ["Pd", "4i", 0, 0.3297, 0], ["Pd", "4j", 0, 0.1748, 0.5], ["P", "4j", 0, 0.4156, 0.5]]}}, "notes_on_the_results": {"notes": ["Through its 8 P, Ca shares faces with 4 Ca, and edges with 4 Ca. That count leaves out Pd.", "The crystal lies 31 meV per atom above another structure of this formula, one built by analogy with a form of CePt₄P₂, in space group Pnma. That structure has a formation energy of −0.822 eV per atom and 16.5 Å³ per atom, and is listed with 28 atoms in its primitive cell. On its own mesh of k-points, that structure's gap is zero in r²SCAN.", "No lower state came from starting with parallel spins."]}, "run_times": {"relaxation_and_ground_state": ["The learned potential PET-MAD, first guess at the structure, which DFT may not use (7 atoms): 11 s on 4 vCPUs (AMD EPYC).", "r²SCAN single point, 5 runs (7 atoms): from 6 s (72 k-points, spin-polarised) to 38 s (270 k-points, spin-polarised, light settings) on 4 vCPUs, summing to 80 s.", "r²SCAN relaxation (7 atoms, 324 k-points, 7 steps): 20 s on 4 vCPUs (AMD EPYC).", "r²SCAN single point with band energies (7 atoms, 400 k-points, bands at 318 k-points): 7 s on 16 vCPUs (AMD EPYC).", "Together these used 9.3 vCPU-minutes."]}}